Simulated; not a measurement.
{"formula": "LaScRuGe2", "space_group": "I-4m2", "property": "plasma frequency and Fermi velocity", "method": {"name": "r²SCAN", "program": "The DFT code and BoltzTraP2 26.3.1", "known_error": "In our tests on 28 metals, its plasma frequencies missed the measured ones by 13% in the median and were mostly too high, most of all in the magnets Fe and FeSn, at 1.7 and 2.6 times the measured."}, "notes": ["BoltzTraP2 interpolated the bands from 187 irreducible k-points. The sums over the Fermi surface are at 300 K, without spin–orbit coupling. The plasma frequency is Drude's, unscreened. All electrons are taken to have one mean free path λ, which isn't calculated. Correlations that make electrons heavier are left out."], "values": {"plasma_frequency_eV": 3.3, "rms_fermi_velocity_1e5_m_per_s": 3.89, "resistivity_times_mean_free_path_1e-16_ohm_m2": 18.9, "lowest_plasma_frequency_eV": 2.51, "highest_plasma_frequency_eV": 3.63, "resistivity_times_mean_free_path_along_best_axis_1e-16_ohm_m2": 16.5, "resistivity_times_mean_free_path_along_worst_axis_1e-16_ohm_m2": 26.8}, "structure": {"cell": {"a": 4.167, "c": 11.715}, "sites": [["La", "2a", 0, 0, 0], ["Sc", "2c", 0, 0.5, 0.25], ["Ru", "2d", 0, 0.5, 0.75], ["Ge", "4e", 0, 0, 0.3894]], "relaxed_in": "r²SCAN", "starting_structure": "a calculated one from the Alexandria database"}, "ground_state": {"method": "r²SCAN", "program": "dft", "energy_above_hull_meV_per_atom": 81, "magnetic_order": "none"}, "notes_on_the_results": {"notes": ["The plasma frequency is 3.63 eV in the ab plane and 2.51 along c, with a root mean square of 3.30. On their own k-mesh, these sums have 0.56 states per eV and atom at the Fermi level.", "The resistivity times λ is 16.5 × 10⁻¹⁶ Ω m² in the ab plane and 26.8 along c, with a harmonic mean of 18.9."]}, "run_times": {"this_property": ["r²SCAN single point with band energies, 3 runs (5 atoms, 512 k-points): from 14 s (bands at 87 k-points) to 35 s (bands at 187 k-points) on 4 vCPUs (Intel Xeon), summing to 80 s.", "BoltzTraP2, band interpolation and Boltzmann transport, 2 runs (5 atoms, 3 bands): 5 s (87 irreducible k-points) and 5 s (187 irreducible k-points) on 4 vCPUs (Intel Xeon).", "Together these used 6.0 vCPU-minutes."]}}